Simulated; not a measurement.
{"material": "Ba(110) on C-ended Ti₃AlC(111) (antiperovskite structure)", "family": "metal films on conducting carbides and nitrides", "design": {"metal": "Ba(110)", "substrate": "Ti3AlC(111):C"}, "interface": "Ba(110) on C-ended Ti₃AlC(111) (antiperovskite structure)", "metal_structure": "bcc", "model": "A clean film on a clean face, at 0 K. It is strained to a common cell with at least six of its atoms to a layer, and never to a smaller one or a multiple of that, even where the two lattices match, so it usually meets the face at many different sites. The work of adhesion is the work to part them, or twice the metal's surface energy if that is less. The contact angle follows from it by the Young–Dupré equation.", "method": "r²SCAN+rVV10 with PAW at 450 eV, in the DFT code. The learned potential PET-MAD searched for the face's reconstruction and the film's placing, and DFT relaxed the lowest that it found, with the ceramic's lower half held and the film's outer layers rigid. There is no dipole correction. Each material's crystal and surface energy, and an insulator's band edges, were calculated once beforehand, and aren't among this design's timed runs.", "check_against_measurements": {"summary": "The work of adhesion was compared with published wetting, mostly read at second hand (Samsonov 1980, Xiao 1996, Nicholas 1998, Frage 2002, and others). Nearly all is of liquid drops, whose works were divided by 0.78, the median ratio of the liquids' measured tensions to the calculated surface energies. Only six pairs on these crystals were scored, too few for a verdict. Changes between Ag, Cu, Co and Ni on TiN were 0.89 J/m² off, against 1.68 for predicting none. The one change of substrate was 2.7 J/m² off, against a single doubtful angle for Co on ZrN, so the least change is supported only for a change of metal. On TiN and TiC, Ag, Cu, Co and Sn came out 0.5 to 1.2 J/m² too high. Pairs that reacted in the laboratory or were disputed were left out, though some are allowed here, such as Co on TiC. The angle was not scored, and the height is unchecked. Those six are all on the rock salt structure. Two that were found later, Cu on Mo₂C and Ag on Ti₂SnC, were missed by 0.1 and 0.2 J/m². The second was calculated to wet fully, so its value is just twice silver's surface energy. The other structures are unchecked, as are films of Sb, Bi and compounds.", "properties": {"work of adhesion": {"bar": "missed, with an error in a change of 1.30 J/m² where at most 0.45 was allowed, on 4 independent changes where 8 were needed", "least_change_taken_as_resolved": "1.5 J/m²"}}}, "known_limit": "The work to part is the strained film's, while the metal's surface energy is the unstrained one. The contact angle, the cap on the work of adhesion and any interface energy therefore mix the two, and may be biased where the strain changes the film's area by over 5%, as it does in this cell. The size of that bias wasn't calculated.", "warnings": ["This face's ending names its highest atoms, or an ionic crystal's highest cation, which needn't make up its whole outer plane."], "work_of_adhesion_J_per_m2": 0.8, "work_to_part_J_per_m2": 2.02, "work_to_part_before_sides_relax_J_per_m2": 2.24, "work_to_part_by_PET_MAD_J_per_m2": 1.79, "given_back_as_sides_relax_J_per_m2": {"film": 0.08, "ceramic": 0.13}, "contact_angle_degrees": 0, "metal_surface_energy_J_per_m2": 0.4, "ceramic_surface_energy_mean_of_both_faces_J_per_m2": 2.89, "first_layer_above_highest_ceramic_atom_angstrom": 1.85, "first_layer_to_nearest_ceramic_atom": {"Ba–Ti": {"least_angstrom": 3.2, "mean_angstrom": 3.41, "film_atoms": 8, "film_atoms_near_the_least": 7, "near_means_within_angstrom": 0.35}, "Ba–Al": {"least_angstrom": 3.25, "mean_angstrom": 3.75, "film_atoms": 8, "film_atoms_near_the_least": 4, "near_means_within_angstrom": 0.35}, "Ba–C": {"least_angstrom": 2.57, "mean_angstrom": 2.93, "film_atoms": 8, "film_atoms_near_the_least": 3, "near_means_within_angstrom": 0.35}}, "in_the_top_angstrom_of_a_cell_of_the_bare_face": "1 C and 3 Ti", "area_angstrom2": 149.9, "film_principal_strains": [0.0382, 0.0172], "angle_as_laid_between_film_shortest_in_plane_bond_and_face_shortest_repeat_degrees": 25.3, "k_mesh": [3, 2, 1], "crystals": ["Ti₃AlC is indexed in Pm-3m, with a = 4.160 Å, as DFT relaxed it. It started from the Materials Project's entry mp-3271, which PET-MAD relaxed first."], "structure_relaxed_by_PET_MAD": {"cell_angstrom": [[8.826, 5.095, 0.0], [-2.942, 15.286, 0.0], [0.0, 0.0, 32.368]], "elements": ["Ti", "Ti", "Ti", "Ti", "Ti", "Ti", "Ti", "Ti", "Ti", "Ti", "Ti", "Ti", "Ti", "Ti", "Ti", "Al", "Al", "Al", "Al", "Al", "C", "C", "C", "C", "C", "Ti", "Ti", "Ti", "Ti", "Ti", "Ti", "Ti", "Ti", "Ti", "Ti", "Ti", "Ti", "Ti", "Ti", "Ti", "Al", "Al", "Al", "Al", "Al", "C", "C", "C", "C", "C", "Ti", "Ti", "Ti", "Ti", "Ti", "Ti", "Ti", "Ti", "Ti", "Ti", "Ti", "Ti", "Ti", "Ti", "Ti", "Al", "Al", "Al", "Al", "Al", "C", "C", "C", "C", "C", "Ti", "Ti", "Ti", "Ti", "Ti", "Ti", "Ti", "Ti", "Ti", "Ti", "Ti", "Ti", "Ti", "Ti", "Ti", "Al", "Al", "Al", "Al", "Al", "C", "C", "C", "C", "C", "Ba", "Ba", "Ba", "Ba", "Ba", "Ba", "Ba", "Ba", "Ba", "Ba", "Ba", "Ba", "Ba", "Ba", "Ba", "Ba", "Ba", "Ba", "Ba", "Ba", "Ba", "Ba", "Ba", "Ba", "Ba", "Ba", "Ba", "Ba", "Ba", "Ba", "Ba", "Ba"], "positions_angstrom": [[-1.457, 9.35, 5.651], [1.485, 14.445, 5.651], [7.369, 4.254, 5.651], [1.485, 4.254, 5.651], [4.427, 9.35, 5.651], [5.882, 11.871, 5.652], [-0.001, 11.871, 5.652], [2.94, 16.966, 5.652], [-0.001, 1.68, 5.652], [2.94, 6.775, 5.652], [4.396, 14.445, 5.651], [-1.488, 14.445, 5.651], [4.396, 4.254, 5.651], [7.338, 9.35, 5.651], [1.454, 9.35, 5.651], [2.941, 11.889, 5.5], [5.883, 16.984, 5.5], [2.941, 1.698, 5.5], [5.883, 6.793, 5.5], [-0.001, 6.793, 5.5], [5.883, 13.588, 6.771], [-0.001, 13.588, 6.771], [5.883, 3.397, 6.771], [-0.001, 3.397, 6.771], [2.941, 8.492, 6.771], [4.416, 12.74, 7.993], [-1.468, 12.74, 7.993], [1.474, 17.835, 7.993], [7.357, 7.644, 7.993], [1.474, 7.644, 7.993], [2.942, 10.188, 7.992], [5.884, 15.284, 7.992], [0.0, 15.284, 7.992], [5.884, 5.093, 7.992], [0.0, 5.093, 7.992], [1.469, 12.74, 7.992], [4.411, 17.835, 7.992], [1.469, 2.549, 7.992], [4.411, 7.644, 7.992], [7.353, 12.74, 7.992], [-0.0, 10.19, 7.977], [2.942, 15.285, 7.977], [5.884, 20.381, 7.977], [2.942, 5.095, 7.977], [5.884, 10.19, 7.977], [2.942, 11.889, 9.193], [5.884, 16.985, 9.193], [2.942, 1.698, 9.193], [5.884, 6.794, 9.193], [-0.0, 6.794, 9.193], [1.472, 11.028, 10.394], [4.398, 16.117, 10.373], [1.465, 0.841, 10.38], [4.396, 5.931, 10.372], [7.349, 11.041, 10.392], [2.946, 13.58, 10.404], [5.875, 18.694, 10.372], [2.944, 3.406, 10.372], [5.901, 8.502, 10.392], [-0.003, 8.499, 10.409], [4.414, 11.029, 10.409], [-1.453, 11.041, 10.389], [1.48, 16.124, 10.37], [7.359, 5.921, 10.366], [1.469, 5.947, 10.399], [5.89, 13.603, 10.396], [-0.008, 13.58, 10.388], [5.885, 3.397, 10.41], [-0.009, 3.397, 10.385], [2.959, 8.49, 10.391], [0.006, 10.208, 11.648], [2.93, 15.282, 11.617], [8.82, 5.094, 11.613], [2.935, 5.089, 11.616], [5.9, 10.189, 11.643], [-1.436, 9.38, 12.929], [1.404, 14.451, 12.805], [7.405, 4.271, 12.929], [1.455, 4.181, 12.802], [4.462, 9.352, 12.919], [5.881, 11.933, 12.818], [0.058, 11.896, 12.914], [2.932, 16.958, 12.871], [-0.038, 1.722, 12.811], [2.963, 6.765, 12.874], [4.391, 14.459, 12.881], [-1.475, 14.409, 12.826], [4.389, 4.25, 12.872], [7.391, 9.393, 12.907], [1.522, 9.306, 12.805], [2.95, 11.882, 12.76], [5.862, 16.988, 12.601], [2.969, 1.716, 12.646], [5.88, 6.773, 12.603], [-0.004, 6.812, 12.75], [5.871, 13.636, 13.937], [-0.046, 13.617, 14.052], [2.95, 18.683, 13.868], [0.008, 3.348, 14.051], [2.992, 8.451, 13.952], [7.518, 21.442, 15.666], [7.228, 25.77, 15.776], [7.933, 30.045, 16.091], [8.211, 34.166, 15.82], [11.387, 23.56, 16.377], [12.154, 28.109, 15.721], [3.526, 27.573, 16.105], [3.888, 32.367, 15.718], [5.303, 19.71, 19.676], [5.593, 24.109, 19.735], [5.939, 28.468, 19.861], [6.342, 32.9, 19.811], [9.561, 22.023, 19.883], [9.942, 26.621, 19.723], [10.366, 31.077, 19.772], [10.714, 35.594, 19.707], [7.418, 20.902, 23.326], [7.786, 25.36, 23.326], [8.154, 29.819, 23.326], [8.522, 34.277, 23.326], [11.831, 23.45, 23.326], [12.199, 27.908, 23.326], [3.741, 27.271, 23.326], [4.109, 31.73, 23.326], [5.212, 19.628, 26.868], [5.58, 24.086, 26.868], [5.947, 28.545, 26.868], [6.315, 33.003, 26.868], [9.625, 22.176, 26.868], [9.992, 26.634, 26.868], [10.36, 31.093, 26.868], [10.728, 35.551, 26.868]]}, "structure_relaxed_by_DFT": {"cell_angstrom": [[8.826, 5.095, 0.0], [-2.942, 15.286, 0.0], [0.0, 0.0, 32.368]], "elements": ["Ti", "Ti", "Ti", "Ti", "Ti", "Ti", "Ti", "Ti", "Ti", "Ti", "Ti", "Ti", "Ti", "Ti", "Ti", "Al", "Al", "Al", "Al", "Al", "C", "C", "C", "C", "C", "Ti", "Ti", "Ti", "Ti", "Ti", "Ti", "Ti", "Ti", "Ti", "Ti", "Ti", "Ti", "Ti", "Ti", "Ti", "Al", "Al", "Al", "Al", "Al", "C", "C", "C", "C", "C", "Ti", "Ti", "Ti", "Ti", "Ti", "Ti", "Ti", "Ti", "Ti", "Ti", "Ti", "Ti", "Ti", "Ti", "Ti", "Al", "Al", "Al", "Al", "Al", "C", "C", "C", "C", "C", "Ti", "Ti", "Ti", "Ti", "Ti", "Ti", "Ti", "Ti", "Ti", "Ti", "Ti", "Ti", "Ti", "Ti", "Ti", "Al", "Al", "Al", "Al", "Al", "C", "C", "C", "C", "C", "Ba", "Ba", "Ba", "Ba", "Ba", "Ba", "Ba", "Ba", "Ba", "Ba", "Ba", "Ba", "Ba", "Ba", "Ba", "Ba", "Ba", "Ba", "Ba", "Ba", "Ba", "Ba", "Ba", "Ba", "Ba", "Ba", "Ba", "Ba", "Ba", "Ba", "Ba", "Ba"], "positions_angstrom": [[-1.457, 9.35, 5.651], [1.485, 14.445, 5.651], [7.369, 4.254, 5.651], [1.485, 4.254, 5.651], [4.427, 9.35, 5.651], [5.882, 11.871, 5.652], [-0.001, 11.871, 5.652], [2.94, 16.966, 5.652], [-0.001, 1.68, 5.652], [2.94, 6.775, 5.652], [4.396, 14.445, 5.651], [-1.488, 14.445, 5.651], [4.396, 4.254, 5.651], [7.338, 9.35, 5.651], [1.454, 9.35, 5.651], [2.941, 11.889, 5.5], [5.883, 16.984, 5.5], [2.941, 1.698, 5.5], [5.883, 6.793, 5.5], [-0.001, 6.793, 5.5], [5.883, 13.588, 6.771], [-0.001, 13.588, 6.771], [5.883, 3.397, 6.771], [-0.001, 3.397, 6.771], [2.941, 8.492, 6.771], [4.416, 12.74, 7.993], [-1.468, 12.74, 7.993], [1.474, 17.835, 7.993], [7.357, 7.644, 7.993], [1.474, 7.644, 7.993], [2.942, 10.188, 7.992], [5.884, 15.284, 7.992], [0.0, 15.284, 7.992], [5.884, 5.093, 7.992], [0.0, 5.093, 7.992], [1.469, 12.74, 7.992], [4.411, 17.835, 7.992], [1.469, 2.549, 7.992], [4.411, 7.644, 7.992], [7.353, 12.74, 7.992], [0.0, 10.19, 7.977], [2.942, 15.285, 7.977], [5.884, 20.381, 7.977], [2.942, 5.095, 7.977], [5.884, 10.19, 7.977], [2.942, 11.889, 9.193], [5.884, 16.985, 9.193], [2.942, 1.698, 9.193], [5.884, 6.794, 9.193], [0.0, 6.794, 9.193], [1.47, 11.018, 10.384], [4.39, 16.123, 10.365], [1.462, 0.844, 10.373], [4.391, 5.928, 10.364], [7.336, 11.048, 10.384], [2.938, 13.591, 10.389], [5.869, 18.706, 10.358], [2.947, 3.413, 10.369], [5.896, 8.515, 10.372], [0.006, 8.505, 10.4], [4.428, 11.038, 10.401], [-1.443, 11.037, 10.372], [1.488, 16.129, 10.369], [7.368, 5.919, 10.358], [1.472, 5.938, 10.39], [5.887, 13.601, 10.42], [-0.004, 13.581, 10.408], [5.883, 3.395, 10.428], [-0.006, 3.395, 10.409], [2.956, 8.486, 10.419], [0.006, 10.21, 11.663], [2.933, 15.276, 11.634], [8.834, 5.098, 11.629], [2.929, 5.089, 11.635], [5.906, 10.182, 11.664], [-1.435, 9.37, 12.907], [1.397, 14.482, 12.822], [7.41, 4.274, 12.912], [1.476, 4.152, 12.826], [4.455, 9.358, 12.907], [5.868, 11.92, 12.831], [0.083, 11.897, 12.903], [2.939, 16.952, 12.868], [-0.046, 1.713, 12.839], [2.964, 6.76, 12.876], [4.396, 14.469, 12.878], [-1.477, 14.391, 12.837], [4.386, 4.256, 12.868], [7.406, 9.405, 12.905], [1.493, 9.306, 12.83], [2.947, 11.876, 12.761], [5.86, 16.996, 12.584], [2.973, 1.714, 12.68], [5.882, 6.762, 12.585], [-0.008, 6.801, 12.762], [5.882, 13.656, 13.936], [-0.045, 13.581, 14.053], [2.955, 18.687, 13.815], [-0.023, 3.358, 14.058], [3.004, 8.452, 13.94], [7.527, 21.33, 15.718], [7.212, 25.747, 15.779], [7.959, 30.048, 16.108], [8.237, 34.136, 15.787], [11.397, 23.535, 16.344], [12.11, 28.024, 15.698], [3.537, 27.529, 16.103], [3.875, 32.15, 15.697], [5.234, 19.702, 19.735], [5.548, 24.149, 19.716], [5.881, 28.592, 19.832], [6.294, 33.025, 19.741], [9.49, 22.152, 19.885], [9.913, 26.652, 19.711], [10.331, 31.118, 19.817], [10.626, 35.601, 19.682], [7.4, 20.9, 23.316], [7.767, 25.358, 23.316], [8.135, 29.817, 23.316], [8.503, 34.275, 23.316], [11.812, 23.448, 23.316], [12.18, 27.906, 23.316], [3.722, 27.269, 23.316], [4.09, 31.728, 23.316], [5.193, 19.626, 26.858], [5.561, 24.085, 26.858], [5.929, 28.543, 26.858], [6.296, 33.002, 26.858], [9.606, 22.174, 26.858], [9.974, 26.632, 26.858], [10.341, 31.091, 26.858], [10.709, 35.549, 26.858]]}, "work_of_adhesion_is_capped": "The calculated work to part is larger than the metal's own work of cohesion, so the work of adhesion is the latter. The work to part is the interface's, and a margin of under about 0.1 J/m² doesn't settle which would break first.", "notes_on_the_results": {"warnings": ["The ceramic's top, from which the height is taken, is at its highest C, and 0.25 Å above the bare face's. Of the atoms in its outer 1 Å, 4 of 5 C have risen by 0.13 to 0.25 Å. The rest have kept their heights within 0.1 Å."]}, "run_times": ["search of a film's placings with PET-MAD (132 atoms): 214 s on 16 vCPUs (AMD EPYC).", "r²SCAN+rVV10 relaxation of a slab, 5 runs (32 to 132 atoms): 42 to 675 s each on 16 vCPUs (AMD EPYC, Intel Xeon)."]}